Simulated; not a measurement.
{"material": "β-Al₀.₂₅Ga₁.₇₅O₃/β-Al₀.₂₅In₀.₅Ga₁.₂₅O₃ on β-Ga₂O₃(010)", "family": "junctions of β-Ga₂O₃'s alloys", "design": {"substrate": "beta-Ga2O3", "face": "010", "first": "beta-Al0.25Ga1.75O3", "second": "beta-Al0.25In0.5Ga1.25O3"}, "junction": "β-Al₀.₂₅Ga₁.₇₅O₃/β-Al₀.₂₅In₀.₅Ga₁.₂₅O₃ on β-Ga₂O₃(010)", "structure": "β-gallia", "substrate": "β-Ga₂O₃", "face": "(010)", "method": {"program": "dft", "version": "0.2.0 for most permittivities and relaxations of superlattices", "settings": "PAW at 520 eV. Each layer is relaxed in r²SCAN as a strained bulk crystal. Its band edges are those of a dielectric-dependent hybrid, which is PBE0 with its share of exact exchange set once to the inverse of the layer's electronic permittivity in r²SCAN. r²SCAN adds the shifts from a finer k-mesh and from spin–orbit coupling. The potentials at the atoms of an r²SCAN superlattice line up the two layers, whose middles are held while the interfaces relax, and the barriers are the mean of its two interfaces'."}, "check_against_measurements": {"summary": "The barrier for electrons was compared with 10 measured junctions of β-(Al,Ga)₂O₃ on β-Ga₂O₃ (Bhuiyan et al., 2020, 2021 and 2023; Wakabayashi et al., 2018), each a valence offset from photoemission plus measured gaps, with up to 52% Al, which was rounded to eighths. Its mean error was 0.07 eV in a value and 0.12 eV in a change between two junctions, but nine of the ten come from one laboratory and are uncertain by 0.15 to 0.2 eV, and four are on (100), which isn't offered here since its calculated value depends by up to 0.2 eV on where the alloy's cell is cut. The barrier for holes, on which the type of alignment rests, failed its check, and the face's effect, alloys with In or more Al, other substrates and the gaps are unchecked.", "properties": {"barrier for electrons": {"bar": "met", "least_change_taken_as_resolved": "0.2 eV"}}, "failed": {"barrier for holes": "an error in a change of 0.133 eV, against a bar of 0.06 and 0.125 for predicting no change"}}, "warnings": "An alloy is one small ordered cell, the interfaces are undoped, and the atoms don't vibrate. Whether a layer could be grown, or would relax its strain, separate or take another structure, is untested.", "definitions": "The barrier for electrons is the second layer's conduction edge less the first's, and that for holes is the first's valence edge less the second's. Of the four methods, the last is the result, and the only one that the check against measurements speaks of. The substrate only sets the lattice in the plane. Strain is positive under tension, against a lattice that in an alloy is interpolated linearly between calculated ones.", "barriers_from_the_first_layer_into_the_second_eV": {"r²SCAN": {"electrons": -0.487, "holes": -0.079}, "HSE06": {"electrons": -0.518, "holes": -0.098}, "dielectric-dependent hybrid": {"electrons": -0.536, "holes": -0.122}, "that hybrid with spin–orbit coupling": {"electrons": -0.536, "holes": -0.121}}, "calculated_alignment": "straddling (type I)", "layers": [{"material": "β-Al₀.₂₅Ga₁.₇₅O₃", "is_an_ordered_model_of_an_alloy": true, "strains_along_the_cell_vectors_in_the_plane_percent": [0.41, 0.46], "principal_strains_in_the_plane_percent": [0.41, 0.48], "strain_along_the_growth_percent": -0.43, "mean_bonds_A": {"Al–O": 1.945, "Ga–O": 1.997, "Ga–O in tetrahedra": 1.846}, "electronic_permittivity_r2scan": 3.67, "share_of_exact_exchange": 0.272, "orbitals_of_the_edges_r2scan": {"valence": {"O 2p": 0.985, "Ga 4p": 0.006, "Ga 3d": 0.006}, "conduction": {"O 2s": 0.312, "O 2p": 0.026, "Al 3s": 0.039, "Ga 4s": 0.607, "Ga 4p": 0.015}}, "gap_eV": {"r²SCAN": 3.154, "HSE06": 4.292, "dielectric-dependent hybrid": 5.239, "that hybrid with spin–orbit coupling": 5.24}, "structure_before_relaxing_A": {"symbols": ["O", "O", "O", "O", "O", "O", "O", "O", "O", "O", "O", "O", "Al", "Ga", "Ga", "Ga", "Ga", "Ga", "Ga", "Ga"], "cell": [[5.809, 0.0, 0.0], [-2.925066, 11.899769, 0.0], [0.0, 0.0, 3.014985]], "positions": [[0.156354, 1.963462, 0.0], [2.764431, 2.05866, 0.0], [0.04208, 5.902285, 0.0], [2.841854, 5.997484, 0.0], [0.119503, 9.841109, 0.0], [2.72758, 9.936307, 0.0], [4.304387, 0.047599, 1.507493], [1.582036, 3.891225, 1.507493], [4.190113, 3.986423, 1.507493], [-1.306179, 7.913346, 1.507493], [1.301898, 8.008545, 1.507493], [-1.420453, 11.85217, 1.507493], [2.990452, 4.045922, 0.0], [-0.106518, 7.853848, 0.0], [1.356015, 1.903963, 1.507493], [1.527919, 9.995806, 1.507493], [4.354899, 1.070979, 0.0], [-1.470965, 10.82879, 0.0], [-0.008432, 4.878905, 1.507493], [2.892366, 7.020864, 1.507493]]}, "structure_after_relaxing_A": {"symbols": ["O", "O", "O", "O", "O", "O", "O", "O", "O", "O", "O", "O", "Al", "Ga", "Ga", "Ga", "Ga", "Ga", "Ga", "Ga"], "cell": [[5.809, 0.0, 0.0], [-2.925066, 11.899769, 0.0], [0.0, 0.0, 3.009877]], "positions": [[0.160487, 1.993425, 0.0], [2.79136, 2.129432, 0.0], [0.03143, 5.880489, 0.0], [2.842587, 5.92308, 0.0], [0.115785, 9.829417, 0.0], [2.735962, 9.956781, 0.0], [4.311138, 0.058715, 1.504938], [1.615019, 3.909708, 1.504938], [4.132336, 4.01775, 1.504938], [-1.324289, 7.877501, 1.504938], [1.308981, 7.993755, 1.504938], [-1.411767, 11.883042, 1.504938], [2.973799, 4.062206, 0.0], [-0.103024, 7.811971, 0.0], [1.385064, 1.917858, 1.504938], [1.520453, 10.008525, 1.504938], [4.359147, 1.108296, 0.0], [-1.46156, 10.830242, 0.0], [-0.025392, 4.829126, 1.504938], [2.881826, 6.976373, 1.504938]]}}, {"material": "β-Al₀.₂₅In₀.₅Ga₁.₂₅O₃", "is_an_ordered_model_of_an_alloy": true, "strains_along_the_cell_vectors_in_the_plane_percent": [-1.38, -2.45], "principal_strains_in_the_plane_percent": [-3.1, -1.11], "strain_along_the_growth_percent": 1.56, "mean_bonds_A": {"In–O": 2.13, "Al–O": 1.965, "Ga–O": 2.013, "Ga–O in tetrahedra": 1.839}, "electronic_permittivity_r2scan": 3.72, "share_of_exact_exchange": 0.269, "orbitals_of_the_edges_r2scan": {"valence": {"O 2p": 0.985, "Ga 3d": 0.011}, "conduction": {"O 2s": 0.292, "O 2p": 0.061, "In 5s": 0.196, "In 5p": 0.008, "Al 3s": 0.04, "Ga 4s": 0.389, "Ga 4p": 0.012}}, "gap_eV": {"r²SCAN": 2.587, "HSE06": 3.676, "dielectric-dependent hybrid": 4.58, "that hybrid with spin–orbit coupling": 4.582}, "structure_before_relaxing_A": {"symbols": ["O", "O", "O", "O", "O", "O", "O", "O", "O", "O", "O", "O", "In", "In", "Al", "Ga", "Ga", "Ga", "Ga", "Ga"], "cell": [[5.809, 0.0, 0.0], [-2.925066, 11.899769, 0.0], [0.0, 0.0, 3.157062]], "positions": [[0.156354, 1.963462, 0.0], [2.764431, 2.05866, 0.0], [0.04208, 5.902285, 0.0], [2.841854, 5.997484, 0.0], [0.119503, 9.841109, 0.0], [2.72758, 9.936307, 0.0], [4.304387, 0.047599, 1.578531], [1.582036, 3.891225, 1.578531], [4.190113, 3.986423, 1.578531], [-1.306179, 7.913346, 1.578531], [1.301898, 8.008545, 1.578531], [-1.420453, 11.85217, 1.578531], [2.990452, 4.045922, 0.0], [-0.106518, 7.853848, 0.0], [1.356015, 1.903963, 1.578531], [1.527919, 9.995806, 1.578531], [4.354899, 1.070979, 0.0], [-1.470965, 10.82879, 0.0], [-0.008432, 4.878905, 1.578531], [2.892366, 7.020864, 1.578531]]}, "structure_after_relaxing_A": {"symbols": ["O", "O", "O", "O", "O", "O", "O", "O", "O", "O", "O", "O", "In", "In", "Al", "Ga", "Ga", "Ga", "Ga", "Ga"], "cell": [[5.809, 0.0, 0.0], [-2.925066, 11.899769, 0.0], [0.0, 0.0, 3.165765]], "positions": [[0.203464, 1.845783, -0.0], [2.67586, 1.873616, 0.0], [0.049843, 5.74516, -0.0], [2.825002, 6.118782, 0.0], [0.179458, 10.02687, -0.0], [2.751245, 10.048528, -0.0], [4.339961, 0.11527, 1.582882], [1.483257, 3.700347, 1.582882], [4.283417, 3.840409, 1.582882], [-1.41233, 8.013077, 1.582882], [1.376556, 8.134524, 1.582882], [-1.459439, 11.873457, 1.582882], [2.944301, 4.003379, 0.0], [-0.081469, 7.884607, -0.0], [1.30467, 1.785459, 1.582882], [1.595114, 10.135021, 1.582882], [4.351385, 1.062431, 0.0], [-1.442604, 10.926703, -0.0], [0.000137, 4.782432, 1.582882], [2.871512, 7.081836, 1.582882]]}}], "superlattice": {"thicknesses_A": {"β-Al₀.₂₅Ga₁.₇₅O₃": 10.5, "β-Al₀.₂₅In₀.₅Ga₁.₂₅O₃": 11.1}, "atoms_held": [2, 5, 9, 12, 16, 19, 22, 25, 29, 32, 36, 39, 44, 47, 50, 53, 58, 61, 64, 67, 71, 74, 78, 81, 85, 88, 93, 96, 100, 103, 107, 110, 113, 116, 121, 124, 127, 130, 135, 138], "structure_before_relaxing_A": {"symbols": ["O", "O", "O", "O", "O", "O", "O", "O", "O", "O", "O", "O", "O", "O", "O", "O", "O", "O", "O", "O", "O", "O", "O", "O", "O", "O", "O", "O", "O", "O", "O", "O", "O", "O", "O", "O", "O", "O", "O", "O", "O", "O", "Al", "Al", "Al", "Al", "Ga", "Ga", "Ga", "Ga", "Ga", "Ga", "Ga", "Ga", "Ga", "Ga", "Ga", "Ga", "Ga", "Ga", "Ga", "Ga", "Ga", "Ga", "Ga", "Ga", "Ga", "Ga", "Ga", "Ga", "O", "O", "O", "O", "O", "O", "O", "O", "O", "O", "O", "O", "O", "O", "O", "O", "O", "O", "O", "O", "O", "O", "O", "O", "O", "O", "O", "O", "O", "O", "O", "O", "O", "O", "O", "O", "O", "O", "O", "O", "O", "O", "In", "In", "In", "In", "In", "In", "In", "Al", "Al", "Al", "Al", "Ga", "Ga", "Ga", "Ga", "Ga", "Ga", "Ga", "Ga", "Ga", "Ga", "Ga", "Ga", "Ga", "Ga", "Ga", "Ga", "Ga"], "cell": [[5.809, 0.0, 0.0], [-2.925066, 11.899769, 0.0], [0.0, 0.0, 21.614747]], "positions": [[0.160487, 1.993425, 0.0], [0.160487, 1.993425, 3.009877], [0.160487, 1.993425, 6.019754], [0.160487, 1.993425, 9.029631], [2.79136, 2.129432, 3.009877], [2.79136, 2.129432, 6.019754], [2.79136, 2.129432, 9.029631], [0.03143, 5.880489, 0.0], [0.03143, 5.880489, 3.009877], [0.03143, 5.880489, 6.019754], [0.03143, 5.880489, 9.029631], [2.842587, 5.92308, 3.009877], [2.842587, 5.92308, 6.019754], [2.842587, 5.92308, 9.029631], [0.115785, 9.829417, 0.0], [0.115785, 9.829417, 3.009877], [0.115785, 9.829417, 6.019754], [0.115785, 9.829417, 9.029631], [2.735962, 9.956781, 3.009877], [2.735962, 9.956781, 6.019754], [2.735962, 9.956781, 9.029631], [4.311138, 0.058715, 1.504938], [4.311138, 0.058715, 4.514815], [4.311138, 0.058715, 7.524692], [1.615019, 3.909708, 1.504938], [1.615019, 3.909708, 4.514815], [1.615019, 3.909708, 7.524692], [1.615019, 3.909708, 10.534569], [4.132336, 4.01775, 1.504938], [4.132336, 4.01775, 4.514815], [4.132336, 4.01775, 7.524692], [-1.324289, 7.877501, 1.504938], [-1.324289, 7.877501, 4.514815], [-1.324289, 7.877501, 7.524692], [-1.324289, 7.877501, 10.534569], [1.308981, 7.993755, 1.504938], [1.308981, 7.993755, 4.514815], [1.308981, 7.993755, 7.524692], [-1.411767, 11.883042, 1.504938], [-1.411767, 11.883042, 4.514815], [-1.411767, 11.883042, 7.524692], [-1.411767, 11.883042, 10.534569], [2.973799, 4.062206, 0.0], [2.973799, 4.062206, 3.009877], [2.973799, 4.062206, 6.019754], [2.973799, 4.062206, 9.029631], [-0.103024, 7.811971, 3.009877], [-0.103024, 7.811971, 6.019754], [-0.103024, 7.811971, 9.029631], [1.385064, 1.917858, 1.504938], [1.385064, 1.917858, 4.514815], [1.385064, 1.917858, 7.524692], [1.520453, 10.008525, 1.504938], [1.520453, 10.008525, 4.514815], [1.520453, 10.008525, 7.524692], [1.520453, 10.008525, 10.534569], [4.359147, 1.108296, 0.0], [4.359147, 1.108296, 3.009877], [4.359147, 1.108296, 6.019754], [4.359147, 1.108296, 9.029631], [-1.46156, 10.830242, 3.009877], [-1.46156, 10.830242, 6.019754], [-1.46156, 10.830242, 9.029631], [-0.025392, 4.829126, 1.504938], [-0.025392, 4.829126, 4.514815], [-0.025392, 4.829126, 7.524692], [2.881826, 6.976373, 1.504938], [2.881826, 6.976373, 4.514815], [2.881826, 6.976373, 7.524692], [2.881826, 6.976373, 10.534569], [0.203464, 1.845783, 12.117452], [0.203464, 1.845783, 15.283217], [0.203464, 1.845783, 18.448982], [2.67586, 1.873616, 12.117452], [2.67586, 1.873616, 15.283217], [2.67586, 1.873616, 18.448982], [2.67586, 1.873616, 0.0], [0.049843, 5.74516, 12.117452], [0.049843, 5.74516, 15.283217], [0.049843, 5.74516, 18.448982], [2.825002, 6.118782, 12.117452], [2.825002, 6.118782, 15.283217], [2.825002, 6.118782, 18.448982], [2.825002, 6.118782, 0.0], [0.179458, 10.02687, 12.117452], [0.179458, 10.02687, 15.283217], [0.179458, 10.02687, 18.448982], [2.751245, 10.048528, 12.117452], [2.751245, 10.048528, 15.283217], [2.751245, 10.048528, 18.448982], [2.751245, 10.048528, 0.0], [4.339961, 0.11527, 10.534569], [4.339961, 0.11527, 13.700334], [4.339961, 0.11527, 16.866099], [4.339961, 0.11527, 20.031864], [1.483257, 3.700347, 13.700334], [1.483257, 3.700347, 16.866099], [1.483257, 3.700347, 20.031864], [4.283417, 3.840409, 10.534569], [4.283417, 3.840409, 13.700334], [4.283417, 3.840409, 16.866099], [4.283417, 3.840409, 20.031864], [-1.41233, 8.013077, 13.700334], [-1.41233, 8.013077, 16.866099], [-1.41233, 8.013077, 20.031864], [1.376556, 8.134524, 10.534569], [1.376556, 8.134524, 13.700334], [1.376556, 8.134524, 16.866099], [1.376556, 8.134524, 20.031864], [-1.459439, 11.873457, 13.700334], [-1.459439, 11.873457, 16.866099], [-1.459439, 11.873457, 20.031864], [2.944301, 4.003379, 12.117452], [2.944301, 4.003379, 15.283217], [2.944301, 4.003379, 18.448982], [-0.081469, 7.884607, 12.117452], [-0.081469, 7.884607, 15.283217], [-0.081469, 7.884607, 18.448982], [-0.081469, 7.884607, 0.0], [1.30467, 1.785459, 10.534569], [1.30467, 1.785459, 13.700334], [1.30467, 1.785459, 16.866099], [1.30467, 1.785459, 20.031864], [1.595114, 10.135021, 13.700334], [1.595114, 10.135021, 16.866099], [1.595114, 10.135021, 20.031864], [4.351385, 1.062431, 12.117452], [4.351385, 1.062431, 15.283217], [4.351385, 1.062431, 18.448982], [-1.442604, 10.926703, 12.117452], [-1.442604, 10.926703, 15.283217], [-1.442604, 10.926703, 18.448982], [-1.442604, 10.926703, 0.0], [0.000137, 4.782432, 10.534569], [0.000137, 4.782432, 13.700334], [0.000137, 4.782432, 16.866099], [0.000137, 4.782432, 20.031864], [2.871512, 7.081836, 13.700334], [2.871512, 7.081836, 16.866099], [2.871512, 7.081836, 20.031864]]}, "structure_after_relaxing_A": {"symbols": ["O", "O", "O", "O", "O", "O", "O", "O", "O", "O", "O", "O", "O", "O", "O", "O", "O", "O", "O", "O", "O", "O", "O", "O", "O", "O", "O", "O", "O", "O", "O", "O", "O", "O", "O", "O", "O", "O", "O", "O", "O", "O", "Al", "Al", "Al", "Al", "Ga", "Ga", "Ga", "Ga", "Ga", "Ga", "Ga", "Ga", "Ga", "Ga", "Ga", "Ga", "Ga", "Ga", "Ga", "Ga", "Ga", "Ga", "Ga", "Ga", "Ga", "Ga", "Ga", "Ga", "O", "O", "O", "O", "O", "O", "O", "O", "O", "O", "O", "O", "O", "O", "O", "O", "O", "O", "O", "O", "O", "O", "O", "O", "O", "O", "O", "O", "O", "O", "O", "O", "O", "O", "O", "O", "O", "O", "O", "O", "O", "O", "In", "In", "In", "In", "In", "In", "In", "Al", "Al", "Al", "Al", "Ga", "Ga", "Ga", "Ga", "Ga", "Ga", "Ga", "Ga", "Ga", "Ga", "Ga", "Ga", "Ga", "Ga", "Ga", "Ga", "Ga"], "cell": [[5.809, 0.0, 0.0], [-2.925066, 11.899769, 0.0], [0.0, 0.0, 21.614747]], "positions": [[0.202497, 1.912113, -0.122976], [0.164323, 1.997344, 2.985929], [0.160487, 1.993425, 6.019754], [0.203608, 1.915263, 9.110825], [2.786535, 2.119446, 3.008461], [2.79136, 2.129432, 6.019754], [2.769858, 2.083981, 9.066544], [0.041967, 5.758811, -0.049529], [0.024522, 5.86182, 2.985845], [0.03143, 5.880489, 6.019754], [0.050531, 5.906368, 9.041196], [2.814451, 5.88716, 3.023303], [2.842587, 5.92308, 6.019754], [2.821658, 5.897574, 9.047728], [0.16706, 9.982941, -0.050542], [0.122812, 9.841361, 2.999837], [0.115785, 9.829417, 6.019754], [0.122053, 9.86287, 9.030595], [2.730448, 10.003831, 3.00433], [2.735962, 9.956781, 6.019754], [2.735214, 10.001685, 9.053698], [4.332258, 0.100448, 1.468565], [4.311138, 0.058715, 4.514815], [4.319915, 0.078928, 7.538955], [1.60516, 3.87227, 1.478859], [1.615019, 3.909708, 4.514815], [1.605673, 3.896442, 7.527572], [1.551415, 3.787569, 10.44412], [4.105202, 3.989049, 1.51257], [4.132336, 4.01775, 4.514815], [4.134393, 4.013271, 7.502471], [-1.414001, 7.88971, 1.637458], [-1.324289, 7.877501, 4.514815], [-1.331594, 7.868928, 7.505211], [-1.369324, 7.9312, 10.412599], [1.351815, 8.026105, 1.57739], [1.308981, 7.993755, 4.514815], [1.315564, 8.002248, 7.521611], [-1.408067, 11.882772, 1.485863], [-1.411767, 11.883042, 4.514815], [-1.408658, 11.873104, 7.528595], [-1.425616, 11.906397, 10.575751], [2.942241, 4.000889, 0.022975], [2.965736, 4.033099, 3.027687], [2.973799, 4.062206, 6.019754], [2.95379, 4.013348, 8.972368], [-0.096929, 7.817814, 3.040396], [-0.103024, 7.811971, 6.019754], [-0.092091, 7.856371, 8.983059], [1.368714, 1.88788, 1.451377], [1.385064, 1.917858, 4.514815], [1.37203, 1.890333, 7.552147], [1.559188, 10.065674, 1.47616], [1.520453, 10.008525, 4.514815], [1.528623, 10.038012, 7.538951], [1.556979, 10.071605, 10.589362], [4.360665, 1.1122, -0.074127], [4.361149, 1.108605, 3.001189], [4.359147, 1.108296, 6.019754], [4.364815, 1.111958, 9.066251], [-1.45051, 10.837889, 2.999249], [-1.46156, 10.830242, 6.019754], [-1.454479, 10.857786, 9.064742], [-0.044271, 4.774043, 1.498147], [-0.025392, 4.829126, 4.514815], [-0.029024, 4.841395, 7.534339], [2.852578, 6.923786, 1.514182], [2.881826, 6.976373, 4.514815], [2.877885, 6.963406, 7.534853], [2.873035, 7.025083, 10.505484], [0.208815, 1.894562, 12.134009], [0.203464, 1.845783, 15.283217], [0.203019, 1.894443, 18.447463], [2.697466, 1.912841, 12.107246], [2.67586, 1.873616, 15.283217], [2.688974, 1.893364, 18.455586], [2.761249, 2.072678, -0.074187], [0.023633, 5.702853, 12.125108], [0.049843, 5.74516, 15.283217], [-0.006915, 5.691482, 18.472048], [2.832793, 6.145743, 12.134927], [2.825002, 6.118782, 15.283217], [2.785954, 6.101447, 18.419863], [2.823247, 5.911967, -0.053206], [0.167232, 9.988005, 12.117547], [0.179458, 10.02687, 15.283217], [0.176974, 9.999662, 18.451418], [2.759213, 10.017465, 12.134852], [2.751245, 10.048528, 15.283217], [2.757407, 10.055433, 18.435803], [2.759648, 10.010055, -0.060474], [4.325889, 0.079894, 10.585043], [4.341035, 0.105699, 13.702841], [4.339961, 0.11527, 16.866099], [4.335993, 0.097084, 20.00655], [1.506536, 3.708414, 13.687391], [1.483257, 3.700347, 16.866099], [1.550761, 3.760808, 20.130769], [4.204157, 3.951943, 10.355562], [4.279679, 3.827269, 13.68585], [4.283417, 3.840409, 16.866099], [4.164898, 3.92383, 20.224123], [-1.402546, 8.018231, 13.685828], [-1.41233, 8.013077, 16.866099], [-1.457009, 7.962871, 20.029719], [1.340879, 8.059402, 10.47167], [1.361636, 8.128696, 13.688203], [1.376556, 8.134524, 16.866099], [1.373143, 8.086132, 20.031163], [-1.453006, 11.88804, 13.702315], [-1.459439, 11.873457, 16.866099], [-1.429159, 11.914344, 20.005139], [2.983631, 4.047617, 12.062143], [2.944301, 4.003379, 15.283217], [2.972637, 4.015947, 18.493944], [-0.103169, 7.832638, 12.072288], [-0.081469, 7.884607, 15.283217], [-0.092561, 7.838485, 18.462945], [-0.12483, 7.845421, 0.004646], [1.368024, 1.852246, 10.600214], [1.317214, 1.809225, 13.714952], [1.30467, 1.785459, 16.866099], [1.361127, 1.848028, 19.991444], [1.586616, 10.114191, 13.706635], [1.595114, 10.135021, 16.866099], [1.58786, 10.093234, 19.99631], [4.36833, 1.070553, 12.137677], [4.351385, 1.062431, 15.283217], [4.366795, 1.063519, 18.442448], [-1.443539, 10.920359, 12.13688], [-1.442604, 10.926703, 15.283217], [-1.431797, 10.920615, 18.444057], [-1.448147, 10.909484, -0.072925], [-0.003097, 4.795761, 10.507195], [0.005305, 4.76235, 13.710291], [0.000137, 4.782432, 16.866099], [-0.024764, 4.721805, 20.063825], [2.871675, 7.09742, 13.711139], [2.871512, 7.081836, 16.866099], [2.845795, 6.98041, 20.046953]]}}, "run_times": ["r²SCAN relaxation of a strained layer in the DFT code, 2 runs (20 atoms): 35 to 64 s each on 16 vCPUs (AMD EPYC).", "r²SCAN bands and permittivity of a strained layer in the DFT code, 2 runs (20 atoms): 416 to 620 s each on 16 vCPUs (AMD EPYC, Intel Xeon).", "r²SCAN, HSE06, dielectric-dependent hybrid and spin–orbit levels of a strained layer in the DFT code, 2 runs (20 atoms): 196 to 257 s each on 16 vCPUs (Intel Xeon).", "r²SCAN relaxation of the superlattice (140 atoms): 133 s on 16 vCPUs (AMD EPYC)."]}